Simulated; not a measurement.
{"formula": "HfRuGa5", "space_group": "P4/mmm", "property": "relaxed structure and formation energy", "method": {"name": "r²SCAN", "program": "dft", "known_error": "On alloys and other crystals with few anions or none in our tests, it missed measured formation enthalpies by 0.05 eV per atom and volumes by 1.5% on average. Its competing phases and elements may have used any of our builds. Put on one zero, their energies agreed within 0.13 meV per atom in nine of ten, but about one magnetic run in fifty ended in another state."}, "notes": ["A learned potential took the relaxation's first steps, and DFT finished it. No distortion of lower symmetry was looked for, except any that an order of spins or orbitals brings, so the crystal may be unstable against one.", "The values with spin–orbit coupling rest on a further run, with no atom moved. All the others leave it out.", "The hull is built from a list of measured and predicted phases of these elements, in the same method. Most of those were relaxed by a learned potential and then loosely by DFT, which in a few left the potential's cell as it was.", "In our tests the cohesive energies of 22 transition metals missed by 0.4 eV per atom on average, and a compound carries its elements' errors in proportion.", "The states at the Fermi level are averaged over about 0.1 eV.", "A label such as Ga1 counts that element's sites, in the structure's order.", "The formation energy is relative to hcp Hf, hcp Ru and α-Ga.", "Our list of phases has no other structure of this formula, so none was compared."], "values": {"formation_energy_eV_per_atom": -0.397, "energy_above_hull_meV_per_atom": 45, "cohesive_energy_eV_per_atom": 4.23, "band_gap_eV": 0.0, "states_at_fermi_level_per_eV_per_atom": 0.36, "unenhanced_sommerfeld_coefficient_mJ_per_K2_per_mol_of_atoms": 0.85, "density_g_per_cm3": 8.93, "volume_Å3_per_atom": 16.69, "magnetic_order": "none", "formation_energy_with_spin_orbit_eV_per_atom": -0.395, "band_gap_with_spin_orbit_eV": 0.0, "states_at_fermi_level_with_spin_orbit_per_eV_per_atom": 0.36, "dimensions_of_bonding": 3, "is_polar": false, "nearest_neighbours_Å": {"Ru–Ga": 2.49, "Ga–Ga": 2.71, "Hf–Ga": 2.88}, "neighbours": {"Hf": "12 Ga (8 at 2.88 and 4 at 2.96 Å) and 2 Ru at 3.33 Å", "Ru": "8 Ga at 2.49 Å and 2 Hf at 3.33 Å", "Ga1": "8 Ga at 2.88 Å and 4 Hf at 2.96 Å [cuboctahedron]", "Ga2": "2 Ru at 2.49 Å, 7 Ga (1 at 2.71, 2 at 2.88 and 4 at 2.96 Å) and 2 Hf at 2.88 Å"}, "lowest_mixture_of_other_formulas": [{"formula": "RuGa3", "space_group": "P4_2/mnm", "share_of_atoms": 0.571, "formation_energy_eV_per_atom": -0.398, "structure_is_from": "the Materials Project"}, {"formula": "HfGa2", "space_group": "I4_1/amd", "share_of_atoms": 0.429, "formation_energy_eV_per_atom": -0.501, "structure_is_from": "the Materials Project"}], "energy_above_that_mixture_meV_per_atom": 45}, "structure": {"cell": {"a": 4.186, "c": 6.665}, "sites": [["Hf", "1a", 0, 0, 0], ["Ru", "1b", 0, 0, 0.5], ["Ga", "1c", 0.5, 0.5, 0], ["Ga", "4i", 0, 0.5, 0.2968]], "relaxed_in": "r²SCAN", "before_relaxation": {"source": "a calculated one from the Alexandria database", "space_group": "P4/mmm", "cell": {"a": 4.258, "c": 6.806}, "sites": [["Hf", "1a", 0, 0, 0], ["Ru", "1b", 0, 0, 0.5], ["Ga", "1c", 0.5, 0.5, 0], ["Ga", "4i", 0, 0.5, 0.2964]]}}, "notes_on_the_results": {"notes": ["No lower state came from starting with parallel or opposed spins."]}, "run_times": {"relaxation_and_ground_state": ["The learned potential PET-MAD, first guess at the structure, which DFT may not use (7 atoms): 10 s on 4 vCPUs (AMD EPYC).", "r²SCAN single point, 10 runs: from 6 s (7 atoms, 294 k-points, light settings) to 30 s (14 atoms, 144 k-points, spin-polarised, light settings) on 4 vCPUs (AMD EPYC), summing to 2.5 min.", "r²SCAN relaxation (7 atoms, 384 k-points, 5 steps): 19 s on 4 vCPUs (AMD EPYC).", "r²SCAN relaxation (7 atoms, 720 k-points, 4 steps): 11 s on 16 vCPUs (AMD EPYC).", "r²SCAN single point with band energies (7 atoms, 384 k-points, bands at 186 k-points): 22 s on 4 vCPUs (AMD EPYC).", "r²SCAN single point with density of states (7 atoms, 245 k-points, 1,960-point k-mesh for the density of states): 13 s on 4 vCPUs (AMD EPYC).", "r²SCAN+SOC single point with density of states (7 atoms, 245 k-points, 1,960-point k-mesh for the density of states): 23 s on 16 vCPUs (AMD EPYC).", "Together these used 23 vCPU-minutes."]}}